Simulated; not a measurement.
{"material": "amorphous SiO₂/largely crystalline HfO₂ with an oxide layer of 75% Sm and 25% Al", "family": "dipole layers between amorphous silica and largely crystalline hafnia", "design": {"dopant": "Sm", "codopant": "Al", "share": 25}, "added_cations_1e14_per_cm2": {"Al": 1.81, "Sm": 5.44}, "method": "Learned potentials made this structure. NEP89 quenched the two films, and PET-MAD relaxed them, and then, with every mass set to 25 u, melted the middle of the stack at 5000 K, held it at 3200 K for 4.5 ps, cooled it to 1400 K in 9 ps and then to 100 K, and relaxed it. r²SCAN in our DFT code at 500 eV (PAW, Γ point, dipole correction) then relaxed it for up to 12 steps, towards 0.12 eV/Å. Atoms tagged 0 stayed where the potentials put them, and those tagged 2 moved as one body. The undoped stacks' and crystalline oxides' values were calculated beforehand in our DFT code, with the same PAW files. A threshold shift is the vacuum step of a blank, which is the same stack with a layer of HfO₂, less this stack's. The learned potential is poor for open 4f shells, so it melted Y in place of Sm, and only the DFT relaxation tells the two apart. There Sm is trivalent, with its 4f electrons held in the core, so their levels are left out of the gap.", "check_against_measurements": "This method missed its check: for six elements, differences between mean shifts were 0.32 V off, where 0.25 was allowed and predicting no change gives 0.44. That supports a large change's direction, and not its size. The other quantities are unchecked. Measured with Al alone, in other stacks: +40 mV for each 10¹⁴/cm² (Suarez-Segovia et al., IEEE Electron Device Letters), and +0.12 V for 0.56 nm of its oxide (Zheng et al., IEEE Transactions on Electron Devices, 2022). No measured shift was compared for Sm.", "limits": "There is no silicon channel, gate metal or fixed charge, and the layer was put at the interface by hand. The potentials have no explicit long-range electrostatics. PET-MAD's energies favour large dipoles more than r²SCAN's do, so it probably exaggerates differences between layers. The slab's free faces can set its gap. The melt's height is fixed by an assumed volume for each oxide, which the added thickness mostly repeats.", "note": "This is one small glass. Its step scatters from glass to glass by 0.6 to 1.2 V, depending on the layer, so only the mean of many is a prediction. A state's shares are as our DFT code divides it among the atoms, and another division would give other shares.", "caution": "Some of these results are doubtful; see the notes after them.", "zero_of_the_shifts": "The blank only adds HfO₂ to HfO₂, which should shift nothing, yet its vacuum step lies 0.26 ± 0.05 V from that of the stack with no layer, for an unknown cause. So the zero of these shifts is unsure by about that much, and those from the blank were mostly more negative than the measured ones.", "threshold_shift_of_all_cells_V": {"mean": -0.41, "standard_error": 0.08, "cells": 128, "mean_from_the_stack_with_no_layer": -0.145}, "r2SCAN": {"vacuum_step_hafnia_less_silica_eV": -1.807, "slab_gap_eV": 4.248, "highest_filled_state_shares": {"O": 0.92, "Si": 0.08, "Hf": 0.0, "Sm": 0.0, "Al": 0.0}, "lowest_empty_state_shares": {"O": 0.41, "Si": 0.0, "Hf": 0.58, "Sm": 0.02, "Al": 0.0}, "threshold_shift_V": -0.116, "largest_force_left_eV_per_angstrom": 0.316, "dopants": {"Al": {"effective_coordination_number": 3.92, "oxygen_bond_angstrom": 1.759, "share_of_its_oxygens_on_Si": 0.62, "share_of_its_oxygens_on_Hf": 0.38}, "Sm": {"effective_coordination_number": 5.5, "oxygen_bond_angstrom": 2.335, "share_of_its_oxygens_on_Si": 0.46, "share_of_its_oxygens_on_Hf": 0.58}}, "Si_O_Si_bridges": 40, "oxygens_on_one_Si": 15, "O_O_bonds": 0}, "structure_from_the_learned_potentials": {"cell_angstrom": [10.5, 10.5, 29.0], "elements": "O O O O O Si O Si O O O O Si O Si O Si O Si O O O O Si O Si Si Si O Si O O O Si O Si Si O Si Si O O Si O O Si O Si O O O O O O O Si Si O O O O Si O O O O O O Si O O Si O O O O Hf O Hf Hf Hf Hf O O O O O O O Hf O O O O O O Hf O Hf Hf O O O O O O Hf O O O O Hf O Hf O O O Hf O Hf O O O O Hf O O O O O Hf Hf Hf O O Hf Hf O O Hf O Hf Hf Hf Sm O O O O Sm O Al O O O O O Sm O Al O Sm Sm Sm", "tags": "11101000101010011001111111101001000111111101001000110011101000000100001011211122222121222121112122121111212211212121222222112212221211111211211211111111111111111111", "positions_angstrom": [[1.727, 5.165, 10.488], [5.428, 9.733, 10.073], [6.657, 5.345, 12.276], [7.817, 4.798, 8.013], [8.904, 6.811, 12.444], [1.522, 1.25, 6.263], [5.402, 3.393, 7.756], [4.64, 0.647, 6.394], [4.061, 1.249, 13.912], [2.52, 8.545, 5.443], [4.18, 4.568, 9.824], [1.077, 5.396, 6.743], [6.009, 10.059, 8.6], [9.558, 6.74, 7.974], [8.636, 4.002, 6.857], [9.504, 1.007, 9.41], [3.988, 10.19, 10.667], [3.071, 0.876, 6.149], [10.462, 2.067, 8.616], [6.096, 0.061, 12.674], [3.34, 9.21, 11.836], [7.633, 6.537, 10.031], [5.928, 2.72, 12.606], [1.249, 2.76, 15.321], [8.311, 9.938, 11.207], [2.583, 7.722, 11.56], [5.107, 1.347, 12.674], [1.106, 8.886, 6.16], [0.413, 0.076, 11.559], [4.436, 5.568, 5.761], [0.708, 10.421, 5.7], [0.653, 2.906, 9.837], [4.964, 9.688, 5.76], [10.241, 6.297, 6.555], [1.336, 2.779, 5.657], [7.306, 9.474, 12.398], [3.217, 4.961, 11.066], [8.983, 1.819, 11.947], [6.603, 4.068, 13.303], [9.466, 0.604, 11.02], [3.285, 4.045, 12.36], [9.661, 5.012, 9.871], [2.011, 4.146, 6.289], [2.406, 7.754, 9.935], [1.316, 8.785, 7.787], [4.153, 4.334, 8.241], [3.636, 6.452, 11.781], [5.995, 3.208, 6.232], [0.04, 7.7, 5.777], [4.352, 5.691, 7.382], [1.465, 7.506, 12.666], [7.336, 8.36, 17.358], [7.597, 3.036, 6.126], [9.241, 5.176, 5.888], [2.965, 10.194, 9.419], [0.357, 4.294, 10.65], [7.512, 6.646, 11.678], [9.753, 3.099, 7.598], [6.653, 8.023, 12.012], [5.626, 4.54, 5.367], [3.855, 8.33, 7.681], [4.02, 8.399, 6.052], [4.667, 7.1, 5.316], [5.421, 1.825, 5.628], [1.115, 1.322, 7.808], [7.216, 9.451, 7.934], [2.792, 3.655, 7.643], [5.012, 0.698, 7.978], [2.661, 8.774, 8.704], [3.067, 4.83, 5.247], [0.045, 4.122, 12.208], [8.626, 5.834, 8.943], [1.126, 9.68, 14.491], [6.082, 1.377, 16.375], [2.314, 2.016, 23.751], [4.034, 0.44, 18.256], [4.034, 9.431, 19.592], [5.834, 8.362, 19.742], [7.563, 8.413, 23.324], [2.312, 5.827, 22.229], [0.563, 8.414, 23.327], [0.564, 3.163, 23.326], [7.564, 6.94, 21.936], [0.689, 0.316, 18.24], [0.562, 9.665, 21.742], [2.275, 8.274, 19.757], [0.564, 1.692, 21.937], [5.814, 7.268, 23.75], [0.564, 4.415, 21.744], [2.427, 6.928, 18.053], [9.311, 9.707, 23.698], [9.34, 5.197, 20.155], [4.059, 2.857, 17.808], [1.817, 1.532, 16.297], [9.312, 2.016, 23.75], [0.301, 2.805, 18.645], [4.064, 8.413, 23.328], [7.562, 1.691, 21.936], [5.824, 1.597, 18.421], [5.812, 5.827, 22.228], [0.816, 8.38, 17.6], [5.836, 0.351, 20.1], [5.801, 5.642, 20.035], [9.286, 8.316, 19.332], [2.313, 7.267, 23.753], [2.337, 5.678, 19.973], [5.812, 0.578, 22.226], [9.313, 7.266, 23.752], [7.524, 0.297, 18.191], [7.882, 2.876, 18.468], [4.061, 4.413, 21.745], [0.595, 9.355, 19.632], [7.562, 9.664, 21.741], [0.677, 4.479, 19.639], [4.061, 9.663, 21.743], [7.766, 5.85, 18.053], [2.31, 9.708, 23.701], [2.312, 0.578, 22.227], [0.563, 6.941, 21.937], [9.313, 0.578, 22.225], [5.813, 2.017, 23.751], [5.812, 4.459, 23.703], [9.405, 8.882, 15.997], [2.432, 3.149, 19.817], [7.563, 3.163, 23.327], [4.063, 1.691, 21.938], [5.771, 3.165, 19.714], [4.063, 6.94, 21.94], [7.561, 4.414, 21.743], [2.31, 4.458, 23.703], [7.499, 4.511, 19.574], [9.313, 5.827, 22.228], [7.532, 9.425, 19.635], [3.958, 8.225, 17.863], [8.069, 3.646, 13.829], [0.487, 10.048, 16.299], [4.096, 4.294, 19.527], [9.312, 4.456, 23.7], [2.303, 0.332, 20.111], [9.306, 1.508, 18.328], [5.813, 9.709, 23.7], [2.345, 1.666, 18.478], [9.162, 7.342, 17.406], [4.063, 3.162, 23.328], [5.78, 6.938, 18.116], [2.178, 6.232, 15.975], [4.011, 5.579, 17.98], [8.088, 9.377, 13.829], [9.318, 0.351, 20.076], [3.356, 5.404, 14.005], [0.263, 3.795, 16.015], [0.608, 5.458, 16.237], [2.606, 3.595, 14.953], [4.06, 1.131, 11.389], [0.489, 5.773, 18.023], [0.486, 2.13, 14.011], [9.808, 6.454, 15.659], [7.594, 10.196, 15.916], [5.422, 4.425, 14.472], [9.542, 2.996, 13.068], [9.425, 0.911, 16.403], [4.519, 2.623, 15.574], [10.024, 7.893, 13.831], [1.856, 0.528, 12.997]]}, "structure_after_r2SCAN": {"cell_angstrom": [10.5, 10.5, 29.0], "elements": "O O O O O Si O Si O O O O Si O Si O Si O Si O O O O Si O Si Si Si O Si O O O Si O Si Si O Si Si O O Si O O Si O Si O O O O O O O Si Si O O O O Si O O O O O O Si O O Si O O O O Hf O Hf Hf Hf Hf O O O O O O O Hf O O O O O O Hf O Hf Hf O O O O O O Hf O O O O Hf O Hf O O O Hf O Hf O O O O Hf O O O O O Hf Hf Hf O O Hf Hf O O Hf O Hf Hf Hf Sm O O O O Sm O Al O O O O O Sm O Al O Sm Sm Sm", "tags": "11101000101010011001111111101001000111111101001000110011101000000100001011211122222121222121112122121111212211212121222222112212221211111211211211111111111111111111", "positions_angstrom": [[1.814, 5.204, 10.37], [5.56, 9.745, 9.984], [6.873, 5.389, 12.178], [7.817, 4.798, 8.013], [9.044, 7.035, 12.287], [1.522, 1.25, 6.263], [5.402, 3.393, 7.756], [4.64, 0.647, 6.394], [4.018, 1.401, 13.707], [2.52, 8.545, 5.443], [4.255, 4.492, 9.817], [1.077, 5.396, 6.743], [6.147, 10.172, 8.543], [9.558, 6.74, 7.974], [8.636, 4.002, 6.857], [9.582, 0.989, 9.458], [4.122, 10.223, 10.556], [3.071, 0.876, 6.149], [10.462, 2.067, 8.616], [6.082, 0.12, 12.654], [3.566, 9.234, 11.735], [7.669, 6.627, 9.98], [6.027, 2.784, 12.537], [1.467, 3.175, 15.273], [8.19, 10.07, 11.116], [2.812, 7.774, 11.495], [5.14, 1.44, 12.55], [1.106, 8.886, 6.16], [0.377, -0.435, 11.516], [4.436, 5.568, 5.761], [0.708, 10.421, 5.7], [0.7, 2.916, 9.824], [4.964, 9.688, 5.76], [10.241, 6.297, 6.555], [1.336, 2.779, 5.657], [7.29, 9.541, 12.357], [3.293, 5.01, 11.001], [9.578, 1.661, 12.083], [6.746, 4.138, 13.212], [9.578, 0.427, 11.007], [3.318, 4.176, 12.342], [9.671, 5.002, 9.841], [2.011, 4.146, 6.289], [2.359, 7.796, 9.942], [1.316, 8.785, 7.787], [4.153, 4.334, 8.241], [3.876, 6.51, 11.52], [5.995, 3.208, 6.232], [0.04, 7.7, 5.777], [4.352, 5.691, 7.382], [1.898, 7.443, 12.765], [7.846, 8.893, 17.268], [7.597, 3.036, 6.126], [9.241, 5.176, 5.888], [3.011, 10.204, 9.389], [0.437, 4.356, 10.564], [7.625, 6.753, 11.621], [9.753, 3.099, 7.598], [6.675, 8.064, 12.02], [5.626, 4.54, 5.367], [3.855, 8.33, 7.681], [4.02, 8.399, 6.052], [4.667, 7.1, 5.316], [5.421, 1.825, 5.628], [1.115, 1.322, 7.808], [7.42, 9.739, 7.867], [2.792, 3.655, 7.643], [5.012, 0.698, 7.978], [2.661, 8.774, 8.704], [3.067, 4.83, 5.247], [0.136, 4.231, 12.12], [8.626, 5.834, 8.943], [1.493, 10.125, 14.249], [6.449, 1.859, 16.205], [2.775, 2.461, 23.551], [4.461, 0.881, 18.033], [4.463, 9.877, 19.376], [6.262, 8.836, 19.522], [8.025, 8.858, 23.124], [2.773, 6.272, 22.029], [1.024, 8.86, 23.127], [1.025, 3.608, 23.126], [8.025, 7.385, 21.736], [1.128, 0.729, 18.05], [1.024, 10.11, 21.542], [2.707, 8.727, 19.562], [1.025, 2.137, 21.737], [6.276, 7.714, 23.55], [1.025, 4.86, 21.544], [2.834, 7.358, 17.867], [9.772, 10.152, 23.498], [9.804, 5.67, 19.979], [4.416, 3.302, 17.708], [2.22, 1.989, 16.166], [9.774, 2.461, 23.55], [0.805, 3.214, 18.516], [4.525, 8.858, 23.128], [8.024, 2.136, 21.736], [6.229, 2.053, 18.234], [6.274, 6.272, 22.028], [1.212, 8.804, 17.403], [6.261, 0.812, 19.901], [6.248, 6.1, 19.825], [9.736, 8.765, 19.182], [2.774, 7.712, 23.553], [2.776, 6.132, 19.784], [6.273, 1.023, 22.026], [9.774, 7.712, 23.552], [7.959, 0.824, 18.024], [8.436, 3.391, 18.3], [4.522, 4.858, 21.545], [1.02, 9.794, 19.449], [8.024, 10.109, 21.54], [1.127, 4.925, 19.469], [4.522, 10.108, 21.543], [8.272, 6.32, 17.86], [2.772, 10.153, 23.501], [2.774, 1.023, 22.027], [1.025, 7.386, 21.737], [9.774, 1.024, 22.025], [6.274, 2.462, 23.551], [6.274, 4.904, 23.503], [9.851, 9.315, 15.747], [2.878, 3.607, 19.725], [8.024, 3.608, 23.127], [4.524, 2.136, 21.738], [6.247, 3.646, 19.465], [4.524, 7.385, 21.74], [8.022, 4.859, 21.543], [2.771, 4.903, 23.503], [7.979, 4.992, 19.372], [9.775, 6.273, 22.028], [7.974, 9.887, 19.41], [4.339, 8.692, 17.636], [8.2, 3.634, 13.705], [0.926, 10.458, 16.089], [4.533, 4.747, 19.338], [9.774, 4.902, 23.5], [2.758, 0.776, 19.931], [9.764, 1.966, 18.137], [6.275, 10.154, 23.5], [2.738, 2.13, 18.381], [9.639, 7.811, 17.227], [4.524, 3.608, 23.128], [6.22, 7.374, 17.85], [2.511, 6.66, 15.851], [4.395, 6.006, 17.774], [8.187, 9.521, 13.703], [9.773, 0.802, 19.881], [3.605, 5.839, 13.891], [0.466, 4.18, 15.993], [0.957, 5.837, 16.106], [2.742, 4.094, 14.886], [4.188, 1.213, 11.195], [0.898, 6.221, 17.873], [0.691, 2.479, 14.022], [10.181, 6.844, 15.506], [7.968, 10.671, 15.71], [5.635, 4.598, 14.356], [9.736, 3.104, 13.053], [9.881, 1.342, 16.22], [4.589, 2.787, 15.423], [10.323, 8.271, 13.558], [1.8, 0.999, 12.605]]}, "notes_on_the_results": {"known_limit": "Where our DFT code holds a lanthanide's 4f shell in the core, it uses pslibrary's PAW files with an added f projector. That projector was set by agreement with VASP, so a repeat in VASP isn't wholly independent. "}, "run_times": ["melt and quench of 2 cells with the learned potential PET-MAD, 64 runs (164 atoms): 2,030 to 4,439 s each on 4 vCPUs (AMD EPYC, Intel Xeon).", "r²SCAN relaxation in our DFT code, 128 runs (164 atoms): 111 to 1,265 s each on 16 vCPUs (AMD EPYC, Intel Xeon).", "HSE06 single point in our DFT code, 4 runs (164 atoms): 467 to 897 s each on 16 vCPUs (AMD EPYC, Intel Xeon)."]}